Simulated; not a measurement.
{"formula": "NaLiAs2S4", "space_group": "P1", "property": "elastic stiffness", "method": {"name": "r²SCAN, from the stresses under strains of about 1% with the atoms relaxed, at 0 K", "program": "dft", "known_error": "In our tests of r²SCAN on semiconductors and insulators without moments, the bulk modulus was typically 6% from the measured one (167 crystals), and the shear modulus 4%, mostly too high (57)."}, "notes": ["The constants are the independent ones, in Voigt's notation, with x along a and y in the plane of a and b.", "The first three moduli are a polycrystal's, as Hill's means of Reuss's and Voigt's bounds, and they give the sound speeds and the Debye temperature. The hydrostatic bulk modulus is a single crystal's, in the limit of zero pressure. The minimum conductivity is Cahill's estimate of what vibrations alone would carry in the same solid fully disordered, at high temperature, and isn't the crystal's.", "An elastically stable crystal can still have unstable vibrations.", "The remaining notes are on the crystal's structure and ground state.", "The gap in r²SCAN is typically 20 to 30% too narrow, by our tests."], "values": {"bulk_modulus_GPa": 23.0, "shear_modulus_GPa": 12.8, "young_modulus_GPa": 32.4, "poisson_ratio": 0.26, "elastically_stable": true, "elastic_constants_GPa": {"C11": 68.5, "C12": 8.3, "C13": 9.8, "C22": 45.2, "C23": 8.3, "C33": 44.5, "C44": 7.6, "C55": 9.9, "C66": 9.5, "C14": -0.4, "C15": 3.2, "C16": 0.4, "C24": 0.7, "C25": -0.2, "C26": 0.4, "C34": -0.6, "C35": 0.4, "C36": 0.1, "C45": -0.5, "C46": -0.2, "C56": 0.4}, "density_g_per_cm3": 2.92, "hydrostatic_bulk_modulus_GPa": 22.5, "bulk_modulus_bounds_GPa": [22.5, 23.4], "shear_modulus_bounds_GPa": [11.4, 14.2], "universal_anisotropy_index": 1.2, "bulk_over_shear_modulus": 1.79, "young_moduli_along_x_y_z_GPa": [64.4, 42.9, 41.9], "linear_compressibilities_along_x_y_z_per_TPa": [10.3, 17.1, 17.1], "longitudinal_sound_speed_km_per_s": 3.7, "transverse_sound_speed_km_per_s": 2.09, "mean_sound_speed_km_per_s": 2.33, "debye_temperature_K": 248, "minimum_lattice_thermal_conductivity_W_per_m_K": 0.56}, "structure": {"cell": {"a": 5.515, "b": 5.639, "c": 6.629, "alpha": 67.3, "beta": 68.73, "gamma": 89.73}, "sites": [["Na", "1a", 0, 0, 0], ["Li", "1a", 0.4954, 0.4662, 0.0154], ["As", "1a", 0.3216, 0.7432, 0.4414], ["As", "1a", 0.8242, 0.3166, 0.4348], ["S", "1a", 0.2186, 0.3178, 0.4931], ["S", "1a", 0.4757, 0.9533, 0.0558], ["S", "1a", 0.6965, 0.6673, 0.5321], ["S", "1a", 0.9656, 0.4796, 0.0487]], "relaxed_in": "r²SCAN", "starting_structure": "a calculated one from the Materials Project"}, "ground_state": {"method": "r²SCAN", "program": "dft", "energy_above_hull_meV_per_atom": 6, "magnetic_order": "none"}, "run_times": {"this_property": ["r²SCAN relaxation in a fixed cell for the elastic constants, 13 runs (8 atoms, 120 k-points): from 18 s (5 steps) to 44 s (7 steps) on 16 vCPUs (Intel Xeon), summing to 5.5 min."]}}